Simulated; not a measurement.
{"formula": "GdMoO4F", "space_group": "P2_1/c", "property": "dielectric response", "method": {"name": "r²SCAN finite displacements for the vibrations and the Born charges, by forces and Berry phases, and HSE06 perturbation theory for the electronic permittivity, at 0 K, in its magnetic order", "program": "dft", "known_error": "In our tests of this method on magnetic insulators in which HSE06 gave a value, most of them with a U, the electronic permittivity was typically 5% from the measured one (12 crystals, whose mean errors reached 10%), and the static one typically 7% (15, many measured at room temperature, whose mean errors reached 21%)."}, "notes": ["Perturbation theory here doesn't take r²SCAN with spin, so the electronic permittivity is HSE06's, on the same structure.", "The indices and the reflectance, at normal incidence, hold well below the gap and above the vibrations, and the polarisability is by Clausius and Mossotti's relation. A single permittivity is a mean over directions, and the single index and the reflectance follow from the mean electronic permittivity. The principal indices are listed lowest first, and the birefringence is their spread.", "Tensors have x along a and y in the plane of a and b, and a Born tensor is that of the atom at its site's listed position, with a row for each direction of the field. An element's sites are numbered in the structure's order.", "The listed frequencies are harmonic, at Γ and transverse, with each degenerate set given once. Stability away from Γ wasn't calculated.", "The remaining notes are on the crystal's structure and ground state.", "In a wide-gap oxide of Ti, V, Nb, Ta, Mo or W, the gap in r²SCAN is typically 0 to 15% below the measured edge of absorption, by our tests.", "r²SCAN can choose the wrong magnetic order, or give one to a crystal that really has none."], "caution": "The crystal's structure or ground state is in some doubt; see the notes after the results.", "structure": {"cell": {"a": 5.257, "b": 12.41, "c": 6.74, "beta": 112.95}, "sites": [["Gd", "4e", 0.1385, 0.0527, 0.2993], ["Mo", "4e", 0.4223, 0.1428, 0.8701], ["O", "4e", 0.1953, 0.0661, 0.9606], ["O", "4e", 0.2665, 0.6535, 0.4106], ["O", "4e", 0.308, 0.2257, 0.2927], ["O", "4e", 0.4939, 0.0695, 0.6658], ["F", "4e", 0.0459, 0.5991, 0.9616]], "relaxed_in": "r²SCAN", "starting_structure": "a calculated one from the Materials Project"}, "values": {"static_permittivity": 10.2, "electronic_permittivity": 3.37, "ionic_permittivity": 6.84, "refractive_index": 1.84, "principal_refractive_indices": [1.816, 1.829, 1.862], "birefringence": 0.045, "reflectance_below_the_gap": 0.087, "electronic_polarisability_Å3_per_formula_unit": 10.7, "static_permittivity_tensor": [[10.8, 0, 1.4], [0, 8.92, 0], [1.4, 0, 10.9]], "electronic_permittivity_tensor": [[3.3, 0, -0.01], [0, 3.47, 0], [-0.01, 0, 3.35]], "born_charges_e": [{"site": "Gd", "mean": 4.53, "tensor": [[4.5, 0.03, -0.17], [0.54, 4.53, 0], [-0.03, -0.07, 4.55]]}, {"site": "Mo", "mean": 4.39, "tensor": [[4.14, -0.04, 0.07], [-0.17, 4.68, -0.01], [-0.07, -0.13, 4.34]]}, {"site": "O1", "mean": -2.06, "tensor": [[-2.66, -1.16, 0.65], [-1.23, -1.85, 0.09], [0.68, 0.36, -1.66]]}, {"site": "O2", "mean": -1.62, "tensor": [[-1.87, -0.24, -1.39], [-0.14, -0.81, -0.07], [-1.34, -0.24, -2.16]]}, {"site": "O3", "mean": -1.87, "tensor": [[-0.9, -0.94, -0.09], [-0.91, -3.76, -0.61], [-0.15, -0.78, -0.96]]}, {"site": "O4", "mean": -2.01, "tensor": [[-1.84, 1.01, 0.69], [0.94, -1.71, -0.82], [0.6, -0.9, -2.49]]}, {"site": "F", "mean": -1.36, "tensor": [[-1.38, 0.2, 0.24], [0.27, -1.09, -0.09], [0.3, -0.05, -1.61]]}], "infrared_active_frequencies_cm-1": [45, 53, 102, 102, 109, 130, 137, 146, 153, 155, 161, 189, 198, 200, 225, 230, 236, 277, 278, 283, 306, 313, 335, 340, 357, 368, 374, 409, 411, 455, 459, 730, 731, 765, 815, 858, 909, 946, 953], "permittivity_that_each_adds": [0.01, 0.0, 0.11, 0.02, 0.7, 0.08, 0.93, 0.01, 1.49, 0.43, 0.21, 0.34, 0.15, 0.05, 0.31, 0.09, 0.06, 0.04, 0.14, 0.0, 0.07, 0.23, 0.0, 0.08, 0.06, 0.0, 0.02, 0.11, 0.01, 0.03, 0.05, 0.4, 0.0, 0.26, 0.04, 0.18, 0.1, 0.02, 0.02], "other_optical_frequencies_cm-1": [80, 88, 94, 98, 104, 117, 120, 124, 135, 138, 153, 156, 161, 170, 188, 199, 214, 224, 231, 231, 285, 288, 308, 311, 322, 342, 352, 364, 378, 385, 406, 406, 417, 422, 762, 762, 805, 815, 861, 938, 951, 987], "highest_polar_longitudinal_frequency_cm-1": 993}, "ground_state": {"method": "r²SCAN", "program": "dft", "energy_above_hull_meV_per_atom": 0, "magnetic_order": "antiferromagnetic", "kind_of_order_is_decided_in_this_method": false}, "notes_on_the_results": {"notes": ["Of the 6.84 that the ions add to the mean permittivity, 1.49 comes from the vibration at 153 cm⁻¹ (kinetic energy 44% Gd, 27% Mo and 25% O), 0.93 from that at 137 cm⁻¹ (38% O, 37% Gd and 23% Mo) and 0.70 from that at 109 cm⁻¹ (52% F and 32% Gd). The lowest vibration that adds 0.1 or more is at 102 cm⁻¹ (34% Gd, 31% Mo and 26% O), and adds 0.11. The polar vibrations' mean frequency, weighted by what each adds and taken over inverse squares, is 166 cm⁻¹.", "The lowest optical vibration's kinetic energy is 52% Gd, 27% Mo and 15% O, and the highest one's 86% O and 14% Mo.", "The structure's symmetry forbids piezoelectricity.", "For comparison, the crystal was relaxed again and calculated wholly in PBEsol, with a U of 4.38 eV on Mo. Its volume there is 1.3% smaller. Its gap on the k-mesh is then 3.65 eV. That gives a mean electronic permittivity of 3.90 and a static one of 11.6, with the lowest vibration at 44 cm⁻¹. That relaxation, and any run in PBEsol with phonons or Berry phases, count in this record's times, but not in its values.", "The remaining notes are on the crystal's structure and ground state.", "The magnetic order is undecided, since the lowest states are too close to rank with confidence."]}, "run_times": {"this_property": ["r²SCAN finite-difference Γ-point phonons with their ground state (28 atoms, 24 k-points, spin-polarised): 31 min on 16 vCPUs (Intel Xeon).", "r²SCAN single point with Berry-phase polarisation, 43 runs (28 atoms, 40 k-points, spin-polarised): 21 to 60 s each on 16 vCPUs, summing to 28 min.", "HSE06 single point (28 atoms, 8 k-points, spin-polarised): 49 s on 16 vCPUs (Intel Xeon).", "HSE06 DFPT permittivity and Born charges with their ground state (28 atoms, 8 k-points, further k-points of its own for the field's response, spin-polarised): 6.5 min on 32 vCPUs (Intel Xeon).", "PBEsol+U single point (28 atoms, 24 k-points, spin-polarised): 33 s on 4 vCPUs (AMD EPYC).", "PBEsol+U single point (28 atoms, 96 k-points, spin-polarised): 36 s on 16 vCPUs (AMD EPYC).", "PBEsol+U relaxation (28 atoms, 24 k-points, spin-polarised, 6 steps): 29 s on 16 vCPUs (AMD EPYC).", "PBEsol+U single point with band energies, 2 runs (28 atoms, 96 k-points, spin-polarised): 49 s (bands at 21 k-points) and 75 s (bands at 76 k-points) on 16 vCPUs (AMD EPYC).", "PBEsol+U DFPT Γ-point phonons, permittivity and Born charges with their ground state (28 atoms, 24 k-points, further k-points of its own for the field's response, spin-polarised): 7.2 min on 16 vCPUs (Intel Xeon).", "Together these used 22 vCPU-hours."]}}